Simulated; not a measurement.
{"material": "NbSi₂ on GaAs(110)", "family": "semiconductors under one contact", "design": {"semiconductor": "GaAs", "face": "(110)", "contact": "NbSi2"}, "name": "NbSi₂ on GaAs(110)", "semiconductor": "GaAs", "semiconductor_face": "(110)", "contact": "NbSi2", "contact_structure": "CrSi₂ type", "contact_space_group": "P6_222", "spin": "none, so any magnetic order is left out", "terminating_element": null, "segregated_element": null, "method": "Periodic cells of alternating semiconductor and contact, each with two interfaces and its own orientation of the contact, which takes the strain. The learned potential PET-MAD chose each cell's endings and arrangement. Our DFT code then relaxed all but the semiconductor's middle in r²SCAN (PAW, 480 eV). A barrier joins r²SCAN's Fermi level to the bulk's HSE06 band edges through the electrostatic potential in that middle, with spin–orbit coupling in the valence edge. It and the interface energy are means of the cell's two interfaces. The interface energy is against the bulk semiconductor and the strained contact, whose strain energy is the learned potential's, at the chemical potentials given, which are in the middle of any range that is left free, and against the pure element for any added atoms. That with no reservoir has each cell at the potentials that favour it least, of those that the two crystals allow. A relaxation has settled once its forces are under 0.12 eV/Å and the next step promises under 0.03 eV, or once they are under 0.35 eV/Å and two steps have gained under 0.03 eV.", "check_against_measurements": {"summary": "The calculated electron barriers were compared with 84 published values, for cleanly laid metals and a few silicides on 16 semiconductors, and their difference between two semiconductors under one contact was 0.42 eV off (root mean square), or 0.38 eV without two partly finished cases. Diamond, SiC, GaN and ZnO were then set aside, as their barriers had been 0.6 to 1.2 eV off in separate checks of changing the contact, and on the other eleven it was 0.30 eV off, against 0.58 eV for predicting none, with barriers that were 0.16 eV too low on average, and nearly 0.4 eV on ZnS, ZnTe and CdTe. The difference between two contacts on one III–V crystal was worse than predicting none, and so was that between two nitrides or other such compounds on Si or Ge. On Ge, counting a later comparison, six of the seven contacts that were calculated under 0.35 eV measure 0.49 to 0.60. The ordered alloys, InAs, GaSb, AlSb, AlP, BP, BAs, BeTe, CdSe, the polar faces of CdS, compound contacts on any of these but Si and Ge, hole barriers, interface energies and the effect of changing the face are unchecked.", "properties": {"electron barrier": {"bar": "missed, with an error in a change of 0.42 eV, against a bar of 0.40 and 1.50 for predicting no change, once two partly finished cases are counted", "least_change_taken_as_resolved": "0.45 eV"}}, "failed": {"a barrier's change between two contacts on one III–V crystal": "an error in a change of 0.22 eV, against a bar of 0.40 and 0.17 for predicting no change", "a barrier's change between two nitrides or other such compounds on Si or Ge": "an error in a change of 0.36 eV, against a bar of 0.40 and 0.26 for predicting no change"}}, "notes": ["arsenic's chemical potential is against its layers as r²SCAN relaxed them, which lie much further apart than in grey arsenic", "every interface is clean and at 0 K; the search lets the outer 3 to 4 Å of each crystal mix, which for a reactive metal can take up most or all of the contact, as that may be only 11 Å thick", "the search is short and can miss the lowest arrangement, and the barriers have no image lowering or band bending", "the k-mesh is shifted to leave out the zone's centre, so states at a band's very edge aren't sampled; a negative barrier means that the Fermi level lies in the band, and its size is rough", "VASP supplied the band edges' small steps from the k-mesh to the true extrema, and the spin–orbit shift"], "electron_barrier_eV": 0.67, "hole_barrier_eV": 0.56, "hse06_band_gap_eV": 1.23, "interface_energy_J_per_m2": 1.34, "interface_energy_with_no_reservoir_J_per_m2": 1.67, "values_are": "means over the cells", "cells_without_a_result": 0, "barrier_standard_error_eV": 0.11, "barrier_standard_error_is": "from these cells' scatter", "chemical_potentials_against_the_elements_eV": {"Ga": -0.45, "As": -0.45, "Nb": -0.8, "Si": -0.4}, "cells": [{"contact_face": "(10-10)", "contact_strains_percent": [-0.5, -3.5], "area_angstrom2": 90.9, "formula": "As57Ga56Nb33Si58", "electron_barrier_eV": 0.78, "hole_barrier_eV": 0.45, "interface_energy_J_per_m2": 1.42, "k_mesh": [4, 2, 1], "largest_force_eV_per_angstrom": 0.031, "relaxation_settled": true, "thickest_mixed_layer_angstrom": 0.0, "contact_atoms": 91, "contact_atoms_over_3.6_angstrom_from_the_semiconductors": 58, "structure_from_the_learned_potential": {"lattice_angstrom": [[8.019, 0.0, 0.0], [0.0, 11.341, 0.0], [1.982, -2.84, 42.828]], "species": ["Nb", "Nb", "Nb", "Si", "Si", "Si", "Si", "Si", "Si", "Si", "Si", "Si", "Nb", "Nb", "Nb", "Nb", "Nb", "Nb", "Si", "As", "Si", "As", "As", "Ga", "Ga", "As", "Ga", "As", "Ga", "As", "Ga", "Ga", "As", "Ga", "Ga", "As", "As", "As", "As", "Ga", "Ga", "As", "As", "Ga", "Ga", "Ga", "Ga", "Ga", "Ga", "As", "As", "As", "As", "Ga", "As", "Ga", "As", "Ga", "As", "Ga", "As", "Ga", "As", "Ga", "As", "Ga", "As", "Ga", "As", "Ga", "As", "Ga", "As", "Ga", "As", "Ga", "As", "Ga", "As", "Ga", "As", "Ga", "As", "Ga", "As", "Ga", "As", "Ga", "As", "Ga", "As", "Ga", "As", "Ga", "As", "Ga", "As", "Ga", "As", "Ga", "As", "Ga", "As", "Ga", "As", "Ga", "As", "Ga", "As", "As", "As", "As", "Ga", "As", "Ga", "Ga", "Ga", "Ga", "Ga", "Ga", "As", "As", "Ga", "As", "As", "As", "Ga", "Ga", "As", "As", "Ga", "As", "Ga", "Si", "Si", "Nb", "Nb", "Nb", "Nb", "Nb", "Nb", "Si", "Si", "Si", "Si", "Si", "Si", "Si", "Si", "Si", "Nb", "Nb", "Nb", "Si", "Si", "Si", "Si", "Si", "Si", "Si", "Si", "Si", "Nb", "Nb", "Nb", "Nb", "Nb", "Nb", "Si", "Si", "Si", "Si", "Si", "Si", "Si", "Si", "Si", "Nb", "Nb", "Nb", "Si", "Si", "Si", "Si", "Si", "Si", "Si", "Si", "Si", "Nb", "Nb", "Nb", "Nb", "Nb", "Nb", "Si", "Si", "Si", "Si", "Si", "Si", "Si", "Si", "Si"], "cartesian_positions_angstrom": [[5.184, 0.83, -18.307], [2.539, 4.594, -18.289], [7.866, 8.388, -18.258], [1.452, 2.338, -17.676], [6.28, 3.074, -17.659], [0.926, 10.655, -17.609], [4.102, 9.918, -17.585], [6.802, 6.128, -17.534], [3.592, 6.821, -17.476], [3.894, 2.697, -17.002], [1.177, 6.429, -16.936], [6.518, 10.357, -16.926], [5.431, 8.077, -16.216], [2.698, 0.506, -16.233], [0.079, 4.137, -16.198], [7.685, 1.248, -16.195], [2.258, 8.711, -16.172], [5.043, 4.902, -16.152], [2.58, 4.359, -15.595], [7.789, 8.614, -15.56], [5.185, 0.808, -15.542], [6.124, 2.93, -14.626], [1.646, 2.292, -14.551], [4.034, 10.049, -14.57], [0.76, 10.719, -14.487], [5.848, 6.786, -13.993], [0.085, 5.672, -13.975], [2.014, 7.25, -13.905], [3.745, 5.603, -13.71], [0.06, 9.873, -12.161], [6.016, 3.028, -12.096], [1.842, 2.844, -12.054], [4.086, 9.88, -12.086], [6.03, 8.414, -12.018], [2.072, 8.514, -11.862], [8.01, 4.385, -11.886], [3.879, 4.166, -11.824], [6.043, 1.439, -10.173], [1.979, 1.351, -10.118], [7.999, 11.293, -10.132], [4.051, 11.366, -10.123], [6.023, 7.072, -9.967], [2.021, 7.094, -9.902], [3.998, 5.669, -9.904], [0.019, 5.706, -9.878], [2.008, 2.786, -8.061], [6.026, 2.791, -8.066], [6.003, 8.531, -8.004], [2.009, 8.562, -7.976], [4.018, 9.973, -8.058], [8.003, 9.949, -8.051], [4.018, 4.201, -7.977], [0.009, 4.207, -7.976], [0.0, 0.0, -6.015], [6.015, 7.088, -6.015], [0.0, 5.671, -6.015], [6.015, 1.418, -6.015], [4.01, 0.0, -6.015], [2.005, 7.088, -6.015], [4.01, 5.671, -6.015], [2.005, 1.418, -6.015], [2.005, 2.835, -4.01], [0.0, 9.924, -4.01], [2.005, 8.506, -4.01], [0.0, 4.253, -4.01], [6.015, 2.835, -4.01], [4.01, 9.924, -4.01], [6.015, 8.506, -4.01], [4.01, 4.253, -4.01], [4.01, 5.671, -2.005], [2.005, 1.418, -2.005], [4.01, 11.341, -2.005], [2.005, 7.088, -2.005], [8.019, 5.671, -2.005], [6.015, 1.418, -2.005], [8.019, 11.341, -2.005], [6.015, 7.088, -2.005], [6.015, 8.506, 0.0], [4.01, 4.253, 0.0], [6.015, 2.835, 0.0], [4.01, 9.924, 0.0], [2.005, 8.506, 0.0], [0.0, 4.253, 0.0], [2.005, 2.835, 0.0], [0.0, 9.924, 0.0], [0.0, 0.0, 2.005], [6.015, 7.088, 2.005], [0.0, 5.671, 2.005], [6.015, 1.418, 2.005], [4.01, 0.0, 2.005], [2.005, 7.088, 2.005], [4.01, 5.671, 2.005], [2.005, 1.418, 2.005], [2.005, 2.835, 4.01], [0.0, 9.924, 4.01], [2.005, 8.506, 4.01], [0.0, 4.253, 4.01], [6.015, 2.835, 4.01], [4.01, 9.924, 4.01], [6.015, 8.506, 4.01], [4.01, 4.253, 4.01], [4.01, 5.671, 6.015], [2.005, 1.418, 6.015], [4.01, 0.0, 6.015], [2.005, 7.088, 6.015], [0.0, 5.671, 6.015], [6.015, 1.418, 6.015], [0.0, 0.0, 6.015], [6.015, 7.088, 6.015], [0.011, 9.927, 7.955], [4.006, 9.92, 7.984], [8.001, 4.206, 8.07], [6.019, 8.57, 7.913], [4.022, 4.282, 8.123], [1.987, 8.523, 7.962], [2.037, 2.838, 8.078], [5.999, 2.797, 8.102], [0.059, 11.32, 9.932], [4.021, 11.264, 10.02], [7.87, 5.704, 10.007], [5.984, 7.218, 9.882], [1.862, 7.081, 9.91], [3.968, 5.874, 10.046], [2.069, 1.379, 10.077], [6.07, 1.353, 10.138], [7.974, 10.088, 12.015], [1.724, 8.44, 11.906], [6.094, 8.511, 11.961], [3.947, 9.725, 12.025], [7.544, 5.206, 12.494], [6.795, 1.925, 12.525], [4.166, 5.633, 12.551], [2.069, 1.668, 12.554], [4.452, 1.845, 13.517], [1.854, 5.5, 13.528], [3.054, 7.715, 14.1], [5.65, 4.026, 14.143], [6.034, 6.948, 14.144], [0.335, 11.577, 14.161], [3.34, 10.99, 14.163], [0.633, 3.33, 14.187], [5.86, 11.237, 14.779], [0.494, 7.491, 14.797], [3.149, 3.622, 14.873], [4.77, 9.062, 15.409], [1.616, 9.598, 15.428], [6.963, 2.023, 15.562], [2.016, 1.518, 15.584], [4.302, 5.808, 15.6], [7.38, 5.258, 15.612], [1.836, 5.552, 16.229], [7.188, 9.327, 16.217], [4.498, 1.766, 16.248], [2.938, 7.825, 16.798], [5.591, 4.006, 16.882], [0.253, 11.569, 16.868], [6.092, 7.085, 16.855], [0.733, 3.302, 16.879], [3.423, 10.839, 16.844], [5.843, 11.214, 17.488], [0.512, 7.438, 17.476], [3.162, 3.661, 17.525], [4.718, 9.0, 18.289], [7.389, 5.225, 18.318], [2.043, 1.446, 18.316], [1.623, 9.646, 18.289], [4.295, 5.87, 18.311], [6.962, 2.084, 18.323], [7.178, 9.322, 19.032], [1.831, 5.546, 19.054], [4.501, 1.762, 19.064], [3.366, 10.934, 19.717], [6.042, 7.162, 19.724], [0.689, 3.38, 19.74], [2.972, 7.711, 19.72], [5.644, 3.929, 19.744], [0.296, 11.484, 19.724], [5.842, 11.213, 20.38], [0.495, 7.435, 20.381], [3.166, 3.656, 20.394], [1.583, 9.68, 21.021], [4.256, 5.9, 21.044], [6.932, 2.121, 21.045], [4.752, 8.965, 21.026], [7.426, 5.192, 21.052], [2.082, 1.411, 21.038], [4.508, 1.765, 21.716], [7.182, 9.325, 21.7], [1.834, 5.545, 21.713], [3.38, 10.887, 22.448], [6.051, 7.108, 22.47], [0.711, 3.332, 22.48], [0.284, 11.544, 22.457], [2.948, 7.758, 22.459], [5.63, 3.975, 22.48], [5.842, 11.218, 23.234], [0.489, 7.428, 23.25], [3.169, 3.651, 23.273], [2.028, 1.488, 23.91], [4.696, 9.036, 23.886], [7.361, 5.259, 23.925], [1.629, 9.605, 23.89], [4.318, 5.806, 23.927], [6.996, 2.057, 23.932]]}, "structure_relaxed_in_r2scan": {"lattice_angstrom": [[8.019, 0.0, 0.0], [0.0, 11.341, 0.0], [1.983, -2.841, 42.855]], "species": ["Nb", "Nb", "Nb", "Si", "Si", "Si", "Si", "Si", "Si", "Si", "Si", "Si", "Nb", "Nb", "Nb", "Nb", "Nb", "Nb", "Si", "As", "Si", "As", "As", "Ga", "Ga", "As", "Ga", "As", "Ga", "As", "Ga", "Ga", "As", "Ga", "Ga", "As", "As", "As", "As", "Ga", "Ga", "As", "As", "Ga", "Ga", "Ga", "Ga", "Ga", "Ga", "As", "As", "As", "As", "Ga", "As", "Ga", "As", "Ga", "As", "Ga", "As", "Ga", "As", "Ga", "As", "Ga", "As", "Ga", "As", "Ga", "As", "Ga", "As", "Ga", "As", "Ga", "As", "Ga", "As", "Ga", "As", "Ga", "As", "Ga", "As", "Ga", "As", "Ga", "As", "Ga", "As", "Ga", "As", "Ga", "As", "Ga", "As", "Ga", "As", "Ga", "As", "Ga", "As", "Ga", "As", "Ga", "As", "Ga", "As", "As", "As", "As", "Ga", "As", "Ga", "Ga", "Ga", "Ga", "Ga", "Ga", "As", "As", "Ga", "As", "As", "As", "Ga", "Ga", "As", "As", "Ga", "As", "Ga", "Si", "Si", "Nb", "Nb", "Nb", "Nb", "Nb", "Nb", "Si", "Si", "Si", "Si", "Si", "Si", "Si", "Si", "Si", "Nb", "Nb", "Nb", "Si", "Si", "Si", "Si", "Si", "Si", "Si", "Si", "Si", "Nb", "Nb", "Nb", "Nb", "Nb", "Nb", "Si", "Si", "Si", "Si", "Si", "Si", "Si", "Si", "Si", "Nb", "Nb", "Nb", "Si", "Si", "Si", "Si", "Si", "Si", "Si", "Si", "Si", "Nb", "Nb", "Nb", "Nb", "Nb", "Nb", "Si", "Si", "Si", "Si", "Si", "Si", "Si", "Si", "Si"], "cartesian_positions_angstrom": [[5.19, 0.835, -18.318], [2.537, 4.61, -18.306], [7.869, 8.391, -18.27], [1.469, 2.341, -17.679], [6.273, 3.075, -17.65], [0.917, 10.665, -17.632], [4.107, 9.913, -17.59], [6.831, 6.116, -17.55], [3.58, 6.846, -17.482], [3.899, 2.696, -17.003], [1.181, 6.437, -16.957], [6.519, 10.363, -16.936], [5.439, 8.076, -16.199], [2.708, 0.481, -16.253], [0.076, 4.125, -16.208], [7.719, 1.24, -16.191], [2.253, 8.749, -16.187], [5.047, 4.948, -16.136], [2.583, 4.35, -15.587], [7.777, 8.674, -15.522], [5.197, 0.814, -15.543], [6.097, 2.92, -14.632], [1.672, 2.312, -14.579], [4.051, 10.054, -14.542], [0.787, 10.751, -14.445], [5.795, 6.776, -13.954], [0.064, 5.657, -13.986], [1.962, 7.264, -13.882], [3.688, 5.594, -13.694], [0.056, 9.894, -12.153], [6.01, 3.009, -12.101], [1.843, 2.843, -12.07], [4.1, 9.89, -12.07], [6.038, 8.417, -11.996], [2.075, 8.537, -11.85], [8.002, 4.379, -11.892], [3.877, 4.162, -11.805], [6.039, 1.447, -10.155], [1.972, 1.351, -10.121], [7.988, 11.297, -10.118], [4.048, 11.376, -10.112], [6.025, 7.063, -9.959], [2.025, 7.095, -9.903], [3.999, 5.67, -9.898], [0.024, 5.705, -9.883], [2.008, 2.785, -8.066], [6.03, 2.798, -8.06], [6.0, 8.532, -8.001], [2.011, 8.559, -7.975], [4.015, 9.974, -8.056], [8.003, 9.942, -8.046], [4.019, 4.2, -7.971], [0.013, 4.21, -7.975], [0.0, 0.0, -6.015], [6.015, 7.088, -6.015], [0.0, 5.671, -6.015], [6.015, 1.418, -6.015], [4.01, 0.0, -6.015], [2.005, 7.088, -6.015], [4.01, 5.671, -6.015], [2.005, 1.418, -6.015], [2.005, 2.835, -4.01], [0.0, 9.924, -4.01], [2.005, 8.506, -4.01], [0.0, 4.253, -4.01], [6.015, 2.835, -4.01], [4.01, 9.924, -4.01], [6.015, 8.506, -4.01], [4.01, 4.253, -4.01], [4.01, 5.671, -2.005], [2.005, 1.418, -2.005], [4.01, 11.341, -2.005], [2.005, 7.088, -2.005], [8.019, 5.671, -2.005], [6.015, 1.418, -2.005], [8.019, 11.341, -2.005], [6.015, 7.088, -2.005], [6.015, 8.506, 0.0], [4.01, 4.253, 0.0], [6.015, 2.835, 0.0], [4.01, 9.924, 0.0], [2.005, 8.506, 0.0], [0.0, 4.253, 0.0], [2.005, 2.835, 0.0], [0.0, 9.924, 0.0], [0.0, 0.0, 2.005], [6.015, 7.088, 2.005], [0.0, 5.671, 2.005], [6.015, 1.418, 2.005], [4.01, 0.0, 2.005], [2.005, 7.088, 2.005], [4.01, 5.671, 2.005], [2.005, 1.418, 2.005], [2.005, 2.835, 4.01], [0.0, 9.924, 4.01], [2.005, 8.506, 4.01], [0.0, 4.253, 4.01], [6.015, 2.835, 4.01], [4.01, 9.924, 4.01], [6.015, 8.506, 4.01], [4.01, 4.253, 4.01], [4.01, 5.671, 6.015], [2.005, 1.418, 6.015], [4.01, 0.0, 6.015], [2.005, 7.088, 6.015], [0.0, 5.671, 6.015], [6.015, 1.418, 6.015], [0.0, 0.0, 6.015], [6.015, 7.088, 6.015], [0.017, 9.927, 7.96], [4.005, 9.915, 7.982], [7.994, 4.2, 8.06], [6.023, 8.569, 7.918], [4.023, 4.277, 8.113], [1.991, 8.523, 7.958], [2.034, 2.843, 8.067], [5.993, 2.791, 8.096], [0.068, 11.316, 9.942], [4.011, 11.287, 9.996], [7.866, 5.69, 10.004], [5.98, 7.22, 9.886], [1.868, 7.054, 9.875], [3.977, 5.851, 10.054], [2.065, 1.406, 10.078], [6.074, 1.352, 10.146], [7.979, 10.057, 12.031], [1.708, 8.389, 11.872], [6.044, 8.546, 11.947], [3.87, 9.728, 12.005], [7.534, 5.234, 12.487], [6.75, 1.875, 12.539], [4.134, 5.566, 12.554], [2.105, 1.712, 12.558], [4.456, 1.846, 13.524], [1.824, 5.537, 13.447], [3.085, 7.716, 14.113], [5.678, 4.017, 14.151], [5.971, 6.972, 14.134], [0.384, 11.606, 14.162], [3.331, 10.998, 14.178], [0.611, 3.33, 14.198], [5.883, 11.241, 14.794], [0.475, 7.516, 14.767], [3.144, 3.614, 14.792], [4.767, 9.088, 15.427], [1.631, 9.59, 15.441], [6.974, 2.025, 15.566], [2.025, 1.556, 15.594], [4.311, 5.762, 15.588], [7.363, 5.3, 15.584], [1.83, 5.559, 16.17], [7.2, 9.338, 16.196], [4.501, 1.759, 16.251], [2.951, 7.82, 16.797], [5.614, 4.0, 16.863], [0.269, 11.587, 16.863], [6.079, 7.098, 16.845], [0.719, 3.316, 16.869], [3.415, 10.833, 16.827], [5.852, 11.216, 17.515], [0.505, 7.436, 17.485], [3.165, 3.667, 17.532], [4.727, 9.003, 18.288], [7.396, 5.227, 18.316], [2.048, 1.451, 18.319], [1.616, 9.645, 18.288], [4.296, 5.876, 18.301], [6.967, 2.093, 18.327], [7.182, 9.328, 19.037], [1.837, 5.551, 19.046], [4.509, 1.768, 19.055], [3.364, 10.935, 19.727], [6.038, 7.16, 19.743], [0.687, 3.383, 19.756], [2.981, 7.716, 19.728], [5.655, 3.938, 19.755], [0.304, 11.495, 19.739], [5.845, 11.217, 20.392], [0.5, 7.438, 20.382], [3.171, 3.66, 20.396], [1.588, 9.685, 21.034], [4.256, 5.908, 21.051], [6.934, 2.127, 21.056], [4.757, 8.966, 21.036], [7.424, 5.192, 21.057], [2.08, 1.412, 21.049], [4.507, 1.768, 21.722], [7.185, 9.325, 21.719], [1.829, 5.553, 21.73], [3.386, 10.891, 22.468], [6.06, 7.108, 22.495], [0.703, 3.343, 22.504], [0.286, 11.549, 22.485], [2.952, 7.766, 22.472], [5.635, 3.975, 22.502], [5.847, 11.223, 23.231], [0.497, 7.432, 23.248], [3.17, 3.657, 23.256], [2.03, 1.484, 23.941], [4.704, 9.02, 23.921], [7.36, 5.243, 23.981], [1.635, 9.628, 23.929], [4.326, 5.819, 23.963], [6.994, 2.075, 23.972]]}}, {"contact_face": "(10-10)", "contact_strains_percent": [5.5, 2.4], "area_angstrom2": 68.2, "formula": "As45Ga45Nb22Si37", "electron_barrier_eV": 0.55, "hole_barrier_eV": 0.67, "interface_energy_J_per_m2": 1.26, "k_mesh": [4, 4, 1], "largest_force_eV_per_angstrom": 0.041, "relaxation_settled": true, "thickest_mixed_layer_angstrom": 0.0, "contact_atoms": 59, "contact_atoms_over_3.6_angstrom_from_the_semiconductors": 36, "structure_from_the_learned_potential": {"lattice_angstrom": [[4.01, 5.671, 0.0], [-8.019, 5.671, 0.0], [-2.177, -0.051, 43.433]], "species": ["Nb", "Nb", "Si", "Si", "Si", "Si", "Si", "Si", "Nb", "Nb", "Nb", "Nb", "Si", "Ga", "As", "Ga", "As", "Ga", "Ga", "As", "Ga", "Ga", "As", "As", "Ga", "As", "As", "As", "Ga", "As", "Ga", "Ga", "Ga", "Ga", "Ga", "As", "As", "As", "Ga", "As", "Ga", "As", "Ga", "As", "Ga", "As", "Ga", "As", "Ga", "As", "Ga", "As", "Ga", "As", "Ga", "As", "Ga", "As", "Ga", "As", "Ga", "As", "Ga", "As", "Ga", "As", "Ga", "As", "Ga", "As", "Ga", "As", "Ga", "As", "Ga", "As", "Ga", "As", "Ga", "As", "As", "As", "As", "Ga", "Ga", "Ga", "Ga", "As", "Ga", "As", "As", "Ga", "Ga", "Ga", "As", "Ga", "As", "As", "As", "As", "As", "Ga", "Ga", "Nb", "Nb", "Nb", "Nb", "Si", "Si", "Si", "Si", "Si", "Si", "Nb", "Nb", "Si", "Si", "Si", "Si", "Si", "Si", "Nb", "Nb", "Nb", "Nb", "Si", "Si", "Si", "Si", "Si", "Si", "Nb", "Nb", "Si", "Si", "Si", "Si", "Si", "Si", "Nb", "Nb", "Nb", "Nb", "Si", "Si", "Si", "Si", "Si", "Si"], "cartesian_positions_angstrom": [[-1.865, 5.534, -18.254], [-5.86, 8.404, -18.153], [-1.586, 8.152, -17.661], [2.449, 5.409, -17.496], [-2.106, 2.93, -17.476], [-6.125, 5.739, -17.484], [-3.862, 6.94, -16.988], [0.13, 4.162, -16.933], [-4.168, 4.267, -16.323], [-3.473, 9.49, -16.284], [0.38, 6.84, -16.213], [-0.14, 1.507, -16.119], [-5.878, 8.781, -15.419], [-1.928, 5.598, -15.441], [-1.604, 8.283, -14.702], [0.625, 4.881, -14.345], [2.025, 7.16, -14.175], [-4.378, 10.855, -14.148], [-4.507, 5.396, -14.054], [-6.299, 7.038, -13.876], [-1.937, 8.588, -12.158], [-2.022, 2.826, -12.079], [-0.005, 4.218, -12.068], [-4.058, 9.827, -11.968], [-6.085, 8.434, -11.87], [-3.965, 4.337, -11.93], [-1.985, 7.127, -10.127], [2.012, 7.086, -10.06], [-0.004, 5.698, -10.076], [-6.029, 7.018, -9.924], [-4.031, 11.3, -10.002], [-3.968, 5.704, -9.935], [-1.992, 8.499, -8.053], [-1.992, 2.826, -8.028], [-6.034, 8.512, -7.993], [-0.007, 4.27, -8.054], [-4.017, 9.897, -8.003], [-3.99, 4.24, -7.991], [-4.01, 5.671, -6.015], [-2.005, 7.088, -6.015], [0.0, 0.0, -6.015], [-6.015, 7.088, -6.015], [0.0, 5.671, -6.015], [-2.005, 1.418, -6.015], [-2.005, 8.506, -4.01], [-4.01, 4.253, -4.01], [2.005, 2.835, -4.01], [-4.01, 9.924, -4.01], [-2.005, 2.835, -4.01], [0.0, 4.253, -4.01], [-4.01, 5.671, -2.005], [-2.005, 7.088, -2.005], [0.0, 0.0, -2.005], [-6.015, 7.088, -2.005], [0.0, 5.671, -2.005], [-2.005, 1.418, -2.005], [-2.005, 8.506, 0.0], [-4.01, 4.253, 0.0], [2.005, 2.835, 0.0], [-4.01, 9.924, 0.0], [-2.005, 2.835, 0.0], [0.0, 4.253, 0.0], [-4.01, 5.671, 2.005], [-2.005, 7.088, 2.005], [0.0, 0.0, 2.005], [-6.015, 7.088, 2.005], [0.0, 5.671, 2.005], [-2.005, 1.418, 2.005], [-2.005, 8.506, 4.01], [-4.01, 4.253, 4.01], [2.005, 2.835, 4.01], [-4.01, 9.924, 4.01], [-2.005, 2.835, 4.01], [0.0, 4.253, 4.01], [-4.01, 5.671, 6.015], [-2.005, 7.088, 6.015], [0.0, 0.0, 6.015], [-6.015, 7.088, 6.015], [0.0, 5.671, 6.015], [-2.005, 1.418, 6.015], [-4.006, 4.253, 8.04], [-0.005, 4.275, 8.064], [-4.013, 9.926, 8.09], [-1.989, 2.843, 7.977], [-2.013, 8.519, 7.993], [-6.028, 8.513, 8.001], [-4.026, 5.718, 10.021], [2.041, 7.045, 9.939], [-0.022, 5.715, 10.086], [-6.03, 7.103, 10.008], [-2.032, 7.137, 10.012], [-3.981, 11.288, 10.177], [-1.985, 2.913, 11.777], [-6.021, 8.6, 11.93], [-4.004, 4.241, 12.036], [-2.053, 8.572, 12.004], [0.021, 4.325, 12.237], [-4.072, 9.99, 12.47], [-6.054, 6.769, 13.581], [1.688, 7.048, 13.631], [-1.736, 6.763, 13.642], [-3.909, 5.456, 14.21], [-0.128, 2.703, 14.429], [0.206, 5.347, 14.937], [3.686, 5.743, 14.941], [-3.687, 8.102, 15.019], [-0.285, 8.47, 15.062], [-2.029, 4.095, 15.836], [-6.018, 6.988, 15.966], [2.33, 3.844, 16.262], [-2.366, 10.02, 16.283], [1.61, 7.183, 16.428], [-1.643, 6.675, 16.45], [-4.032, 5.507, 17.04], [-0.013, 2.676, 17.107], [3.724, 5.683, 17.65], [-3.752, 8.172, 17.663], [0.269, 5.308, 17.698], [-0.292, 8.521, 17.709], [-2.026, 4.089, 18.361], [-6.024, 6.92, 18.433], [-1.695, 6.675, 19.115], [2.317, 3.859, 19.07], [1.655, 7.159, 19.113], [-2.344, 9.997, 19.069], [-0.02, 2.663, 19.851], [-4.024, 5.496, 19.834], [-0.412, 8.608, 20.484], [3.594, 5.772, 20.476], [0.372, 5.23, 20.49], [-3.632, 8.069, 20.458], [-2.023, 4.082, 21.141], [-6.038, 6.921, 21.131], [-1.734, 6.728, 21.799], [2.272, 3.899, 21.779], [1.701, 7.111, 21.806], [-2.306, 9.946, 21.771], [-4.026, 5.499, 22.424], [-0.014, 2.671, 22.44], [-3.713, 8.089, 23.126], [0.315, 5.251, 23.198], [-0.333, 8.584, 23.187], [3.654, 5.763, 23.17], [-2.01, 4.075, 23.932], [-6.042, 6.91, 23.918], [-2.435, 10.028, 24.493], [1.601, 7.195, 24.601], [-1.627, 6.638, 24.553], [2.376, 3.812, 24.531]]}, "structure_relaxed_in_r2scan": {"lattice_angstrom": [[4.01, 5.671, 0.0], [-8.019, 5.671, 0.0], [-2.186, -0.056, 43.44]], "species": ["Nb", "Nb", "Si", "Si", "Si", "Si", "Si", "Si", "Nb", "Nb", "Nb", "Nb", "Si", "Ga", "As", "Ga", "As", "Ga", "Ga", "As", "Ga", "Ga", "As", "As", "Ga", "As", "As", "As", "Ga", "As", "Ga", "Ga", "Ga", "Ga", "Ga", "As", "As", "As", "Ga", "As", "Ga", "As", "Ga", "As", "Ga", "As", "Ga", "As", "Ga", "As", "Ga", "As", "Ga", "As", "Ga", "As", "Ga", "As", "Ga", "As", "Ga", "As", "Ga", "As", "Ga", "As", "Ga", "As", "Ga", "As", "Ga", "As", "Ga", "As", "Ga", "As", "Ga", "As", "Ga", "As", "As", "As", "As", "Ga", "Ga", "Ga", "Ga", "As", "Ga", "As", "As", "Ga", "Ga", "Ga", "As", "Ga", "As", "As", "As", "As", "As", "Ga", "Ga", "Nb", "Nb", "Nb", "Nb", "Si", "Si", "Si", "Si", "Si", "Si", "Nb", "Nb", "Si", "Si", "Si", "Si", "Si", "Si", "Nb", "Nb", "Nb", "Nb", "Si", "Si", "Si", "Si", "Si", "Si", "Nb", "Nb", "Si", "Si", "Si", "Si", "Si", "Si", "Nb", "Nb", "Nb", "Nb", "Si", "Si", "Si", "Si", "Si", "Si"], "cartesian_positions_angstrom": [[-1.837, 5.556, -18.233], [-5.841, 8.414, -18.11], [-1.619, 8.15, -17.622], [2.437, 5.423, -17.477], [-2.092, 2.954, -17.438], [-6.089, 5.754, -17.44], [-3.847, 6.93, -16.987], [0.146, 4.199, -16.92], [-4.155, 4.237, -16.29], [-3.514, 9.544, -16.286], [0.369, 6.877, -16.198], [-0.099, 1.465, -16.089], [-5.899, 8.775, -15.388], [-1.958, 5.648, -15.404], [-1.689, 8.269, -14.699], [0.552, 4.897, -14.327], [2.049, 7.118, -14.151], [-4.363, 10.854, -14.102], [-4.426, 5.447, -14.048], [-6.274, 7.035, -13.836], [-1.954, 8.553, -12.181], [-2.036, 2.812, -12.066], [-0.03, 4.223, -12.042], [-4.059, 9.824, -11.941], [-6.101, 8.451, -11.859], [-3.984, 4.311, -11.926], [-1.994, 7.131, -10.114], [2.005, 7.082, -10.045], [-0.017, 5.701, -10.06], [-6.027, 7.021, -9.92], [-4.033, 11.308, -9.997], [-3.97, 5.698, -9.95], [-1.993, 8.502, -8.052], [-1.997, 2.824, -8.028], [-6.032, 8.51, -7.994], [-0.008, 4.269, -8.047], [-4.015, 9.903, -8.001], [-3.99, 4.246, -7.994], [-4.01, 5.671, -6.015], [-2.005, 7.088, -6.015], [0.0, 0.0, -6.015], [-6.015, 7.088, -6.015], [0.0, 5.671, -6.015], [-2.005, 1.418, -6.015], [-2.005, 8.506, -4.01], [-4.01, 4.253, -4.01], [2.005, 2.835, -4.01], [-4.01, 9.924, -4.01], [-2.005, 2.835, -4.01], [0.0, 4.253, -4.01], [-4.01, 5.671, -2.005], [-2.005, 7.088, -2.005], [0.0, 0.0, -2.005], [-6.015, 7.088, -2.005], [0.0, 5.671, -2.005], [-2.005, 1.418, -2.005], [-2.005, 8.506, 0.0], [-4.01, 4.253, 0.0], [2.005, 2.835, 0.0], [-4.01, 9.924, 0.0], [-2.005, 2.835, 0.0], [0.0, 4.253, 0.0], [-4.01, 5.671, 2.005], [-2.005, 7.088, 2.005], [0.0, 0.0, 2.005], [-6.015, 7.088, 2.005], [0.0, 5.671, 2.005], [-2.005, 1.418, 2.005], [-2.005, 8.506, 4.01], [-4.01, 4.253, 4.01], [2.005, 2.835, 4.01], [-4.01, 9.924, 4.01], [-2.005, 2.835, 4.01], [0.0, 4.253, 4.01], [-4.01, 5.671, 6.015], [-2.005, 7.088, 6.015], [0.0, 0.0, 6.015], [-6.015, 7.088, 6.015], [0.0, 5.671, 6.015], [-2.005, 1.418, 6.015], [-4.008, 4.252, 8.034], [-0.009, 4.278, 8.063], [-4.014, 9.935, 8.073], [-1.993, 2.842, 7.974], [-2.018, 8.523, 7.976], [-6.028, 8.522, 7.989], [-4.037, 5.726, 10.017], [2.036, 7.028, 9.911], [-0.027, 5.706, 10.104], [-6.035, 7.108, 9.971], [-2.035, 7.129, 9.966], [-3.978, 11.284, 10.179], [-1.995, 2.905, 11.745], [-5.977, 8.589, 11.908], [-4.012, 4.248, 12.013], [-2.066, 8.564, 11.943], [0.021, 4.274, 12.207], [-4.049, 10.011, 12.405], [-6.02, 6.797, 13.601], [1.715, 7.106, 13.645], [-1.757, 6.807, 13.622], [-3.853, 5.446, 14.212], [-0.183, 2.752, 14.482], [0.241, 5.409, 14.947], [3.707, 5.782, 14.969], [-3.73, 8.073, 15.053], [-0.307, 8.451, 15.103], [-2.018, 4.103, 15.855], [-6.043, 6.995, 15.992], [2.334, 3.877, 16.305], [-2.361, 10.011, 16.314], [1.612, 7.207, 16.448], [-1.642, 6.656, 16.46], [-4.025, 5.558, 17.034], [-0.017, 2.648, 17.163], [3.728, 5.675, 17.672], [-3.766, 8.196, 17.68], [0.291, 5.29, 17.708], [-0.328, 8.559, 17.731], [-2.04, 4.091, 18.398], [-6.028, 6.918, 18.47], [-1.698, 6.671, 19.128], [2.305, 3.867, 19.082], [1.664, 7.167, 19.13], [-2.341, 9.992, 19.084], [-0.01, 2.665, 19.876], [-4.033, 5.51, 19.85], [-0.393, 8.605, 20.501], [3.614, 5.763, 20.5], [0.356, 5.24, 20.501], [-3.637, 8.072, 20.472], [-2.023, 4.085, 21.16], [-6.03, 6.928, 21.17], [-1.727, 6.726, 21.828], [2.27, 3.898, 21.808], [1.705, 7.138, 21.844], [-2.307, 9.953, 21.804], [-4.031, 5.502, 22.454], [-0.017, 2.668, 22.476], [-3.719, 8.087, 23.16], [0.318, 5.26, 23.229], [-0.329, 8.589, 23.224], [3.658, 5.76, 23.203], [-2.014, 4.087, 23.938], [-6.051, 6.923, 23.931], [-2.414, 10.01, 24.535], [1.636, 7.182, 24.624], [-1.632, 6.664, 24.587], [2.349, 3.832, 24.548]]}}], "notes_on_the_results": {"notes": ["the search could add or remove atoms at the chemical potentials given, as if from a reservoir, and the interface energy includes what that gained; had the two crystals been their only source, with pure elements left over, the same cells would give 1.67 J/m², or less if those elements reacted in turn", "the calculated gap is 0.2 to 0.4 eV narrower than the measured one"]}, "run_times": ["structure search with the learned potential PET-MAD, 3 runs (149 to 224 atoms): 646 to 1,312 s each on 16 vCPUs (AMD EPYC).", "r²SCAN relaxation in our DFT code, 2 runs (149 to 204 atoms): 226 to 359 s each on 16 vCPUs (AMD EPYC).", "r²SCAN single point in our DFT code (204 atoms): 283 s on 60 vCPUs (AMD EPYC).", "r²SCAN single point in our DFT code (149 atoms): 280 s on 16 vCPUs (AMD EPYC)."]}